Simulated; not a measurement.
{"formula": "Fe2Pd8Cu", "space_group": "C2/m", "property": "relaxed structure and formation energy", "method": {"name": "r²SCAN", "program": "dft", "known_error": "On magnetic metals in our tests, it missed measured formation enthalpies by 0.08 eV per atom and volumes by 2% on average. Its competing phases and elements may have used any of our builds. Put on one zero, their energies agreed within 0.13 meV per atom in nine of ten, but about one magnetic run in fifty ended in another state."}, "notes": ["A learned potential took the relaxation's first steps, and DFT finished it. No distortion of lower symmetry was looked for, except any that an order of spins or orbitals brings, so the crystal may be unstable against one.", "The hull is built from a list of measured and predicted phases of these elements, in the same method. Most of those were relaxed by a learned potential and then loosely by DFT, which in a few left the potential's cell as it was.", "In our tests the cohesive energies of 22 transition metals missed by 0.4 eV per atom on average, and a compound carries its elements' errors in proportion.", "The states at the Fermi level are averaged over about 0.1 eV.", "A label such as Pd1 counts that element's sites, in the structure's order.", "The formation energy is relative to ferromagnetic bcc Fe, fcc Pd (ferromagnetic in r²SCAN, unlike the real metal; the moments lower that metal by about 10 meV per Pd atom) and fcc Cu.", "Our list of phases has no other structure of this formula, so none was compared.", "r²SCAN puts the magnetic metals Cr, Fe and Co too low in energy beside many of their compounds, so one that has been made can seem unstable, most of all where that element is among its competing phases. In our tests, the formation energies of CoSb, Co₂P, Zr₂Co, HfCo₂, FeGe, FeSi and Cr₃Si lay about 0.1 to 0.2 eV per atom above measured ones, but those of Pt's alloys with Cr or Fe (CrPt₃, FePt, FePt₃ and Fe₃Pt) lay about as far below.", "r²SCAN can give a metal moments that are too large, or that the real one lacks, and can choose the wrong order."], "structure": {"cell": {"a": 13.646, "b": 3.938, "c": 6.12, "beta": 106.8}, "sites": [["Fe", "4i", 0.2768, 0, 0.3491], ["Pd", "4i", 0.0993, 0, 0.4597], ["Pd", "4i", 0.1788, 0, 0.9185], ["Pd", "4i", 0.3546, 0, 0.7978], ["Pd", "4i", 0.4559, 0, 0.2676], ["Cu", "2a", 0, 0, 0]], "relaxed_in": "r²SCAN", "before_relaxation": {"source": "a calculated one from the Alexandria database", "space_group": "C2/m", "cell": {"a": 13.854, "b": 3.948, "c": 6.172, "beta": 106.21}, "sites": [["Fe", "4i", 0.2757, 0, 0.3513], ["Pd", "4i", 0.0987, 0, 0.4594], ["Pd", "4i", 0.1798, 0, 0.9156], ["Pd", "4i", 0.3558, 0, 0.8005], ["Pd", "4i", 0.4555, 0, 0.268], ["Cu", "2a", 0, 0, 0]]}}, "values": {"formation_energy_eV_per_atom": -0.127, "energy_above_hull_meV_per_atom": 27, "cohesive_energy_eV_per_atom": 4.31, "band_gap_eV": 0.0, "states_at_fermi_level_per_eV_per_atom": 0.61, "unenhanced_sommerfeld_coefficient_mJ_per_K2_per_mol_of_atoms": 1.44, "density_g_per_cm3": 10.83, "volume_Å3_per_atom": 14.31, "magnetic_order": "ferromagnetic", "kind_of_order_is_decided_in_this_method": true, "net_moment_μB_per_formula_unit": 9.02, "dimensions_of_bonding": 3, "is_polar": false, "nearest_neighbours_Å": {"Fe–Pd": 2.59, "Pd–Cu": 2.63}, "neighbours": {"Fe": "10 Pd at 2.59 to 2.74 Å and 2 Fe at 2.93 Å [cuboctahedron]", "Pd1": "3 Fe (2 at 2.64 and 1 at 2.70 Å), 8 Pd at 2.70 to 2.89 Å and 1 Cu at 2.75 Å [cuboctahedron]", "Pd2": "3 Fe (1 at 2.59 and 2 at 2.74 Å), 1 Cu at 2.63 Å and 8 Pd at 2.70 to 2.75 Å [cuboctahedron]", "Pd3": "3 Fe at 2.64 Å, 7 Pd at 2.71 to 2.81 Å and 2 Cu at 2.81 Å [cuboctahedron]", "Pd4": "1 Fe at 2.63 Å, 9 Pd at 2.71 to 2.82 Å and 2 Cu at 2.74 Å [cuboctahedron]", "Cu": "12 Pd at 2.63 to 2.81 Å [cuboctahedron]"}, "shortest_distances_of_other_pairs_Å": {"Fe–Cu": 3.76, "Cu–Cu": 3.94}, "lowest_mixture_of_other_formulas": [{"formula": "Fe2Pd7", "space_group": "Fmmm", "share_of_atoms": 0.545, "formation_energy_eV_per_atom": -0.157, "structure_is_by_analogy": true}, {"formula": "FePd6Cu2", "space_group": "Fmmm", "share_of_atoms": 0.273, "formation_energy_eV_per_atom": -0.145, "structure_is_by_analogy": true}, {"formula": "FePd4Cu", "space_group": "Cmmm", "share_of_atoms": 0.182, "formation_energy_eV_per_atom": -0.16, "structure_is_by_analogy": true}], "energy_above_that_mixture_meV_per_atom": 27}, "run_times": {"relaxation_and_ground_state": ["The learned potential PET-OMat, first guess at the structure, which DFT may not use (11 atoms): 10 s on 4 vCPUs (AMD EPYC).", "r²SCAN single point, 2 runs (11 atoms): 12 s (72 k-points, spin-polarised) and 24 s (336 k-points, light settings) on 4 vCPUs (AMD EPYC).", "r²SCAN single point, 20 runs (spin-polarised): from 15 s (11 atoms, 336 k-points, light settings) to 99 s (44 atoms, 96 k-points, light settings) on 16 vCPUs (AMD EPYC), summing to 12 min.", "r²SCAN relaxation, 2 runs (11 atoms, spin-polarised): 24 s (240 k-points, 6 steps) and 35 s (600 k-points, 4 steps) on 16 vCPUs (AMD EPYC).", "r²SCAN single point with band energies (11 atoms, 588 k-points, bands at 404 k-points, spin-polarised): 58 s on 16 vCPUs (AMD EPYC).", "Together these used 3.8 vCPU-hours."]}}